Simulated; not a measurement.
{"material": "amorphous Zn₇₈Ga₁₅In₇ oxide", "family": "amorphous oxide semiconductors", "design": {"base": "Zn", "second": "Ga", "second_percent": 15, "third": "In", "third_percent": 7, "fourth": null, "fourth_percent": 0}, "nominal_atomic_percent": {"Ga": 7.11, "In": 3.32, "O": 52.61, "Zn": 36.97}, "method": "The learned potential PET-MAD-S 1.6 cooled 6 melts of about 97 atoms (starting temperature 2300 to 2600 K) at 51 to 150 K/ps, with its pressure corrected to DFT's, to 45% of their starting temperature, and then to 300 K in a few ps. r²SCAN+rVV10 then relaxed each glass's atoms and volume at 0 K. Springs kept the hot anions from pairing. So fast a quench leaves more disorder than a real glass has, and the composition may really crystallise or unmix. VASP then calculated the cells in r²SCAN+rVV10 at one k-point, without spin. A cell counts as relaxed if no force is over 0.15 eV/Å. A learned potential proposes how the ions follow a strain or a field, and directions in which it slides are pinned. That can leave one cell's modulus a fifth too high. The moduli are Voigt's averages, an upper bound. Neighbours are counted within 1.32 times the cation's usual distance to its three nearest anions, and their means are over the cations. The mean bond length averages each kind of bond's median. The formation energy is from the elements' crystals and molecules, whose runs had their own cutoff and k-meshes, with no correction. The electrons' responses are plain r²SCAN's. ε∞ is from our DFT code, by perturbation theory on a 3×3×3 mesh, with the cells as VASP had relaxed them. The ions' part of κ is VASP's, with Born charges from a finite field at one k-point. The spectrum is VASP's, of independent electrons on a 3×3×3 mesh, with the empty bands raised by HSE06's shift. Tauc's line is fitted where α is 30,000 to 200,000 per cm, and no gap is given where it ends well below the cells' lowest transitions. The index is at 633 nm, from our DFT code's ε∞, with that spectrum's dispersion.", "check_against_measurements": {"summary": "Against measurements on dense films and bulk glasses of oxides and oxynitrides, this method's mean error, and its root-mean-square error in a change, were: density 1% low and 5% (45 cases); Young's modulus 18% low and 21% (29 cases); index 1% high and 3% (34 cases); dielectric constant κ 3% low and 37% (76 cases); Tauc gap 13% low and 23% (31 cases, and 1 with no value). Over amorphous materials of all sorts, they were 1% high and 2% for 50 bond lengths, and 1% high and 13% for 53 coordination numbers. No formation energy or thermal conductivity was compared. Those cases had ε∞ from VASP's finite field at one k-point, so the index and κ with our DFT code's ε∞ haven't been compared with measurements.", "properties": {"density": {"bar": "met", "least_change_taken_as_resolved": "12%"}, "Young's modulus": {"bar": "missed, with an error in a change of 21% (23% among films), against a bar of 11% and 64% for predicting no change", "least_change_taken_as_resolved": "26%"}, "refractive index": {"bar": "missed, with an error in a change of 4.1% among films, against a bar of 3.5% and 19% for predicting no change", "least_change_taken_as_resolved": "7%"}, "dielectric constant κ": {"bar": "missed, with an error in a change of 37% (45% among films), against a bar of 15% and 90% for predicting no change", "least_change_taken_as_resolved": "57%"}, "mean bond length": {"bar": "missed, with an error in a change of 2.7% among films, against a bar of 2% and 22% for predicting no change", "least_change_taken_as_resolved": "4%"}, "mean coordination number": {"bar": "missed, with an error in a change of 13% (15% among films), against a bar of 10% and 69% for predicting no change", "least_change_taken_as_resolved": "17%"}}}, "density_g_per_cm3": {"mean": 5.552, "standard_error": 0.023, "cells": 6}, "youngs_modulus_gpa": {"mean": 90.514, "standard_error": 1.998, "cells": 6}, "refractive_index": {"mean": 2.103, "standard_error": 0.008, "cells": 4}, "static_dielectric_constant": {"mean": 12.171, "standard_error": 0.235, "cells": 4}, "mean_coordination": {"mean": 4.228, "standard_error": 0.04, "cells": 6}, "mean_bond_length_angstrom": {"mean": 1.979, "standard_error": 0.004, "cells": 6}, "formation_energy_ev_per_atom": {"mean": -1.634, "standard_error": 0.004, "cells": 6}, "reuss_lower_bound_on_youngs_modulus_gpa": 82.624, "neighbours": {"Ga": {"O": {"number": 4.22, "median_distance_angstrom": 1.869}}, "In": {"O": {"number": 5.368, "median_distance_angstrom": 2.148}}, "O": {"Ga": {"number": 0.565, "median_distance_angstrom": 1.869}, "In": {"number": 0.333, "median_distance_angstrom": 2.148}, "Zn": {"number": 2.915, "median_distance_angstrom": 1.982}}, "Zn": {"O": {"number": 4.13, "median_distance_angstrom": 1.982}}}, "notes_on_the_results": {"remarks": ["1 of the 6 melts showed Bragg peaks at first, and ended amorphous only when cooled again, faster.", "HSE06's highest filled and lowest empty levels at Γ, which may be a defect's, lie 2.39, 2.66, 2.46, 2.48 eV apart in the cells. It puts the six levels on each side of the gap 1.28 eV further apart, on average, than r²SCAN does.", "No Tauc gap is given, since the fitted line ends below the cells' lowest transitions.", "The cells' own indices are 2.120, 2.084, 2.099, 2.110, and those cells' mean density is 5.552 g/cm³."]}, "run_times": ["r²SCAN response to a field in our DFT code, 4 runs (97 to 99 atoms): 24 to 31 s each on one H100."]}